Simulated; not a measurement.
{"formula": "Nb2O2(Se2O5)(SeO3)2", "space_group": "Pc", "property": "a calculation that gave no result", "of": {"calculation": "a switching path"}, "method": {"name": "a switching path, for the crystal as relaxed in r²SCAN", "program": "The DFT code for the ground state"}, "notes": ["The remaining notes are on the crystal's structure and ground state.", "The gap in r²SCAN is typically 20 to 30% too narrow, by our tests."], "structure": {"cell": {"a": 11.461, "b": 6.724, "c": 7.59, "beta": 108.95}, "sites": [["Nb", "2a", 0, 0.0043, 0], ["Nb", "2a", 0.3496, 0.4932, 0.8893], ["Se", "2a", 0.0126, 0.4442, 0.7393], ["Se", "2a", 0.336, 0.0567, 0.1524], ["Se", "2a", 0.6613, 0.4824, 0.4333], ["Se", "2a", 0.6739, 0.0709, 0.7794], ["O", "2a", 0.0034, 0.0781, 0.2282], ["O", "2a", 0.011, 0.2871, 0.5592], ["O", "2a", 0.168, 0.4784, 0.8323], ["O", "2a", 0.1828, 0.0144, 0.0538], ["O", "2a", 0.3327, 0.2156, 0.3279], ["O", "2a", 0.3552, 0.4212, 0.6647], ["O", "2a", 0.3595, 0.2133, 0.9899], ["O", "2a", 0.5305, 0.4727, 0.5034], ["O", "2a", 0.5879, 0.0995, 0.3288], ["O", "2a", 0.6775, 0.246, 0.964], ["O", "2a", 0.7669, 0.4157, 0.626], ["O", "2a", 0.8205, 0.0212, 0.3891], ["O", "2a", 0.9921, 0.287, 0.9028]], "relaxed_in": "r²SCAN", "starting_structure": "a calculated one from the Materials Project"}, "ground_state": {"method": "r²SCAN", "program": "dft", "energy_above_hull_meV_per_atom": 0, "magnetic_order": "none"}, "notes_on_the_results": {"notes": ["The polarisation would be the change from a reference, a non-polar structure halfway to the reversed crystal, and each near one that DFT was given couldn't be relaxed, or changed too far as it relaxed. The search went on to far references, which take a large shear, or a shift of over 1.2 Å for some atom or 0.56 Å as a root mean square. Their paths' values are printed only for comparison, since a real crystal may well not switch by so long a route. A far one, in space group P-1, lies 19.1 meV per atom above the crystal. Its unrelaxed path's barrier is 604 meV per atom, and it carries 34.6 μC/cm². Of three far references that were found, DFT was given only the one that a learned potential, PET-OMat, chose after relaxing each itself. No value here is the potential's."]}, "run_times": {"this_calculation": ["r²SCAN relaxation, 5 runs (38 atoms): from 16 s (18 k-points, 2 steps) to 94 s (18 k-points, 23 steps) on 16 vCPUs (AMD EPYC), summing to 4.1 min.", "r²SCAN single point (38 atoms, 72 k-points): 21 s on 16 vCPUs (AMD EPYC).", "The learned potential PET-OMat, screening of polarisation-switching paths (38 atoms, 3 paths): 55 s on 4 vCPUs (AMD EPYC).", "r²SCAN single point with band energies, 2 runs (38 atoms, 18 k-points): 23 s (bands at 30 k-points) and 47 s (bands at 96 k-points) on 16 vCPUs (AMD EPYC).", "r²SCAN single point with Berry-phase polarisation, 21 runs (38 atoms, 48 k-points): 1.9 to 3.5 min each on 16 vCPUs (AMD EPYC), summing to 57 min.", "Together these used 17 vCPU-hours."]}}